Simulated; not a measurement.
{"formula": "Ni5ZnS", "space_group": "P4/mmm", "property": "optical response and colour of a metal", "method": {"name": "r²SCAN", "program": "dft", "known_error": "In our tests on 21 metals, its reflectance near 633 nm missed the measured one by 4 percentage points in the median, but by 19 to 28 in copper, TiN and AuAl₂, and in an earlier test by 38 in VN."}, "notes": ["The spectrum is that of independent particles, without local fields or spin–orbit coupling. The free electrons' damping isn't calculated, but taken as 0.1 eV. The transitions between bands are smeared by 0.1 eV, and their lifetimes, which would smooth peaks and dips, are left out.", "A reflectance is a flat surface's at normal incidence, and the colour is that of its mirror reflection in daylight. They and ε are means over polarisations. The film is free-standing and has that mean ε, and the sunlight is AM1.5G. The sphere is far smaller than the wavelength, and a value for a range is a mean over photon energy.", "The lowest plasmon is taken as the first energy at which ε₁ rises through zero with an ε₂ under 2, or under 5 if that zero is sharp. The strongest peak of energy loss can lie far higher. Over 8 eV ε₁ often grazes zero, so the plasmon can be many eV wide, and another zero could have counted. Its energy hasn't been tested against measurement."], "values": {"unscreened_plasma_energy_of_free_electrons_eV": 2.54, "least_unscreened_plasma_energy_over_polarisations_eV": 2.34, "polarisation_of_plasmon_and_onset": "along c", "lowest_plasmon_eV": 16.73, "interband_onset_eV": null, "reflectance_percent": {"450 nm": 57, "550 nm": 62, "633 nm": 64, "650 nm": 65}, "permittivity_at_633_nm": {"ε1": -9.2, "ε2": 20}, "interband_ε2": {"0.5 eV": 32, "0.75 eV": 74, "1 eV": 79, "1.25 eV": 59, "1.5 eV": 39, "2 eV": 20, "3 eV": 10, "5 eV": 6.7}, "plasmonic_quality_−ε1/ε2_at_633_nm": 0.45, "colour_CIELAB": {"L*": 83, "a*": -2, "b*": 4, "C*": 4}, "sunlight_absorbed_by_an_opaque_piece_percent": 34, "daylight_through_a_10_nm_film_percent": 22, "width_of_hyperbolic_range_eV": 0.0, "absorption_of_a_small_sphere_in_water_um2_per_um3": {"400 to 700 nm": 18, "700 to 1350 nm": 3.1}, "mean_interband_ε2_from_800_to_2500_nm": 62}, "structure": {"cell": {"a": 3.556, "c": 6.216}, "sites": [["Ni", "1a", 0, 0, 0], ["Ni", "4i", 0, 0.5, 0.2876], ["Zn", "1c", 0.5, 0.5, 0], ["S", "1b", 0, 0, 0.5]], "relaxed_in": "r²SCAN", "starting_structure": "a calculated one from the Alexandria database"}, "ground_state": {"method": "r²SCAN", "program": "dft", "energy_above_hull_meV_per_atom": 59, "magnetic_order": "none"}, "notes_on_the_results": {"notes": ["The free electrons' plasma energy is 2.54 eV (2.3 across c and 2.9 along c). The plasmon is given for light polarised along c, where the crystal conducts best. That polarisation's ε₁ first rises through zero at 0.31 eV, but with an ε₂ of 39 that is too damped to count as a plasmon. The lowest zero that is sharp, or has little loss, is the plasmon at 16.73 eV.", "Up to 8 eV, the mean ε₂ of the transitions between bands has a local peak of 100 at 0.9 eV. For light polarised along c, the ε₂ of the transitions between bands is already over 1 at 0.3 eV, the lowest energy that is looked at, so no onset is given. A clear window, in which it stays under 1 just above the plasmon, is looked for only where the plasmon lies under 5 eV.", "At 633 nm, depending on the polarisation, it reflects 62% across c and 67% along c, a contrast of 4 points by the unrounded values.", "The absorption of a small sphere of it in water has no strong, clear peak between 0.5 and 5 eV, but rises to 63 μm² per μm³ by 5 eV. The sphere's plasmon needs ε₁ near −3.5 and a small ε₂.", "From 4.51 eV to 5.37 eV, ε₁ is negative for one polarisation and positive for another, and that is the widest of several such stretches. But to count as hyperbolic it has to be larger in size than ε₂ in both, and no such range is 0.05 eV wide. Within that stretch it comes nearest at 4.68 eV, where ε is −0.44 + 6.8i across c and 1.3 + 6.6i along c."]}, "run_times": {"this_property": ["r²SCAN single point with independent-particle optics (7 atoms, 720 k-points, 180-point k-mesh for the optics, 107 bands, k·p interpolation between the k-points): 66 s on 4 vCPUs (AMD EPYC)."]}}